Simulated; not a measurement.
{"formula": "Tl2TcI4Cl2", "space_group": "C2/m", "property": "band gap", "method": {"name": "HSE06, without phonons or spin–orbit coupling", "program": "dft", "known_error": "In our one test on a magnet of a 4d or 5d metal HSE06's gap was about 2 eV wider than the measured one, and in 44 magnetic insulators of 3d metals it missed by 0.7 eV on average."}, "notes": ["Whether the gap is direct is judged in the zone of the magnetic cell, which is twice as large as the crystal's primitive cell and folds its bands.", "Spin–orbit coupling, which is left out, may change this gap.", "The remaining notes are on the crystal's structure and ground state.", "r²SCAN+rVV10 can choose the wrong magnetic order, or give one to a crystal that really has none."], "structure": {"cell": {"a": 12.304, "b": 7.854, "c": 7.912, "beta": 129.32}, "sites": [["Tl", "4i", 0.2503, 0, 0.7035], ["Tc", "2a", 0, 0, 0], ["I", "8j", 0.0288, 0.2451, 0.7857], ["Cl", "4i", 0.244, 0, 0.2853]], "relaxed_in": "r²SCAN+rVV10", "starting_structure": "a calculated one from the Alexandria database"}, "values": {"band_gap_eV": 1.64, "gap_type": "indirect, but nearly direct", "least_direct_gap_eV": 1.65, "band_gap_with_spin_orbit_eV": null}, "ground_state": {"method": "r²SCAN+rVV10", "program": "dft", "energy_above_hull_meV_per_atom": 0, "band_gap_eV": 1.01, "band_gap_with_spin_orbit_eV": 0.94, "magnetic_order": "antiferromagnetic"}, "notes_on_the_results": {"notes": ["HSE06 with spin–orbit coupling isn't set up here for magnets. The change that the coupling makes in r²SCAN+rVV10 would leave a gap of 1.57 eV, but what it does to this partly filled shell there needn't hold in HSE06."]}, "run_times": {"this_property": ["HSE06 single point with band energies (18 atoms, 12 k-points, bands at 6 k-points, spin-polarised): 1.8 min on 16 vCPUs (Intel Xeon)."]}}